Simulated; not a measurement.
{"formula": "KAgPo", "space_group": "P4/nmm", "property": "refractive index and optical absorption", "method": {"name": "r²SCAN+rVV10 by independent particles, moved to HSE06's gap, without excitons, local fields, phonons or spin–orbit coupling", "program": "dft", "known_error": "In our test on PbTe, whose gap spin–orbit coupling nearly closes, this method falsely made it a solar cell of 28% efficiency."}, "notes": ["If p, d or f levels of Po form a band edge, spin–orbit coupling mixes them, which can shrink the spread between polarisations.", "The onsets share the error of HSE06's gap. We have no test against measurement on compounds of Po or At, and in our tests on 56 of Tl, Pb or Bi, HSE06 without spin–orbit coupling missed the measured gap by 0.5 eV on average, and was usually too wide.", "The remaining notes are on the crystal's structure and ground state.", "Nearly all the compounds of Po from which the hull is built are copies of like elements' compounds, so a missing competing phase is likelier than usual.", "Without spin–orbit coupling, the gap in r²SCAN+rVV10 of a compound of Pb, Bi or Po can be far wider than the real one, as it is in PbTe and Bi₂Te₃.", "With spin–orbit coupling a gap in r²SCAN+rVV10 is usually too narrow, so it needn't be nearer the real one than the gap without."], "caution": "Some of these results are doubtful; see the notes after them.", "structure": {"origin_choice": 2, "cell": {"a": 4.891, "c": 7.971}, "sites": [["K", "2c", 0.25, 0.25, 0.3231], ["Ag", "2a", 0.75, 0.25, 0], ["Po", "2c", 0.25, 0.25, 0.7819]], "relaxed_in": "r²SCAN+rVV10", "starting_structure": "a guess, made by putting other elements into another crystal's structure, with its cell estimated from like compounds, by learned potentials and a fit to DFT's volumes"}, "values": {"refractive_index_at_long_wavelengths": 2.81, "electronic_permittivity": 7.87, "refractive_index_at_589_nm": 3.01, "refractive_index_at_589_nm_by_polarisation": {"across c": 3.02, "along c": 2.99}, "birefringence_at_long_wavelengths": 0.138, "birefringence_at_589_nm": 0.022, "abbe_number": null, "onset_of_direct_absorption_at_1_per_μm_eV": 0.84, "onset_above_band_gap_eV": 0.05, "onset_of_direct_absorption_at_10_per_μm_eV": 2.25, "direct_absorption_at_589_nm_per_μm": 8.5, "efficiency_of_an_ideal_solar_cell_0.5_μm_thick_by_direct_absorption_percent": 24.3}, "ground_state": {"method": "r²SCAN+rVV10", "program": "dft", "energy_above_hull_meV_per_atom": 7, "magnetic_order": "none"}, "notes_on_the_results": {"notes": ["Spin–orbit coupling takes much of HSE06's gap, so this spectrum, which lacks it, may be far from the real one.", "Every transition is moved up by 0.29 eV, which makes the least direct gap 0.79 eV, as in HSE06. That is also its band gap.", "The transition across r²SCAN+rVV10's least direct gap, at Γ, is allowed: its Kane energy 2|p|²/m is 4.17 eV, as a mean over polarisations (6.3 across c and 0.00 along c). That is summed over the 2 transitions within about 0.03 eV of the lowest.", "Some polarisation reaches 1 per μm at 0.82 eV, and at 1.22 eV all of them do, a spread of 0.40 eV. By axis, it is first reached at 0.82 eV across c and 1.22 eV along c.", "Up to 8 eV, the mean ε₂, smoothed by 0.1 eV, has peaks of 10 at 4.2 eV, 8.7 at 5.0 eV and 5.9 at 6.3 eV.", "Light of 589 nm lies above the direct gap, so the index there is the real part of a complex one, which we haven't tested and which can change fast with the wavelength. The mean index rises by 0.1316 from 656 to 486 nm, for an Abbe number of 15.3, which doesn't count, since the crystal absorbs at or near those wavelengths.", "Sunlight (AM1.5G) offers 54.9 mA/cm² above the band gap of 0.79 eV, of which a film 500 nm thick on a mirror, with no reflection at its front, absorbs 51.7. With only the radiative loss of a perfect absorber with that gap, a film's efficiency would be 24.3%.", "Spin–orbit coupling, which is left out, narrows the least direct gap by 0.74 eV, and may move the onsets by as much. The absorption at 589 nm could then be much stronger. A solar cell's efficiency could be far from this one.", "Spin–orbit coupling may invert these bands, which would make this spectrum's edge false."]}, "run_times": {"this_property": ["HSE06 single point (6 atoms, 72 k-points): 11 s on 16 vCPUs (AMD EPYC).", "r²SCAN+rVV10 single point with independent-particle optics, 2 runs (6 atoms, 150 k-points): 26 s (1 k-point for the optics, 11 empty bands) and 3.8 min (34 empty bands, k·p interpolation between the k-points) on 4 vCPUs (Intel Xeon).", "Together these used 20 vCPU-minutes."]}}